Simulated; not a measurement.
{"formula": "MnFeSn4", "space_group": "I422", "property": "altermagnetism and spin splitting", "method": {"name": "r²SCAN", "program": "dft", "known_error": "Its classing of a given order agreed with a second analysis for all 137 antiferromagnets in our tests, so it is as sure as the calculated order and structure."}, "notes": ["The values leave out spin–orbit coupling.", "The remaining notes are on the crystal's structure and ground state.", "r²SCAN puts the magnetic metals Cr, Fe and Co too low in energy beside many of their compounds, so one that has been made can seem unstable, most of all where that element is among its competing phases. r²SCAN puts grey tin, the reference for Sn, about 0.1 eV per atom too far below white tin, the metal (against the real difference in Mehl et al., arXiv:2010.07168). So a metal's formation energy can be about 0.1 eV too high for each Sn atom, as our fit to measured intermetallics also finds, with a wide scatter. That changes its energy above the hull only where elemental Sn is a competing phase.", "r²SCAN can give a metal moments that are too large, or that the real one lacks, and can choose the wrong order."], "caution": "The crystal's structure or ground state is in some doubt; see the notes after the results.", "structure": {"cell": {"a": 6.663, "c": 5.406}, "sites": [["Mn", "2a", 0, 0, 0], ["Fe", "2b", 0, 0, 0.5], ["Sn", "8j", 0.3385, 0.8385, 0.25]], "relaxed_in": "r²SCAN", "starting_structure": "a calculated one from the Materials Project"}, "values": {"is_altermagnet": false, "largest_spin_moment_within_a_sphere_μB": 3.41}, "ground_state": {"method": "r²SCAN", "program": "dft", "energy_above_hull_meV_per_atom": 88, "magnetic_order": "antiferromagnetic"}, "notes_on_the_results": {"notes": ["In the calculated order, spins are parallel out to 2.70 Å, and opposed in half of the Fe–Mn pairs at 4.71 Å and in none of the Fe–Fe pairs at 5.41 Å. The real crystal's pattern can be another.", "It isn't an altermagnet, since a translation takes one spin's atoms to the other's, which makes the two spins' bands the same at every k-point. None of the orders that were searched is one.", "The remaining notes are on the crystal's structure and ground state.", "In its magnetic order, a distortion strains the crystal by up to 0.2% and shifts atoms by up to 0.01 Å, which is averaged out in the structure that is given."]}}